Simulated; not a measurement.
{"formula": "NbOF3", "space_group": "Aem2", "property": "Bader charges", "method": {"name": "r²SCAN+rVV10, with Bader's analysis of the density", "program": "our DFT code", "known_error": "In our tests on over 100 crystals, our DFT code's and VASP's mean charges of an element differed by 0.01 e in the median, and by about 0.3 e at most, in perchlorates, where our DFT code's match a calculation with all the electrons."}, "notes": ["Sites are numbered by element in the order of the structure's list, and are given only where an element's atoms differ by 0.05 e or more.", "A Bader charge is not an oxidation state: in a salt it's usually smaller, and in an alloy it also counts how the atoms share the space.", "Our own script averages the atoms' charges, and gives any maximum of the density on a bond between two like atoms of a non-metal or metalloid to those atoms.", "The remaining notes are on the crystal's structure and ground state.", "In a wide-gap oxide of Ti, V, Nb, Ta, Mo or W, the gap in r²SCAN+rVV10 is typically 0 to 15% below the measured edge of absorption, by our tests."], "values": {"mean_charges_e": {"Nb": 3.06, "O": -1.06, "F": -0.67}, "charges_of_unlike_sites_e": {"F1": -0.72, "F2": -0.64}, "mean_basin_volumes_Å3": {"Nb": 8.9, "O": 14.2, "F": 13.5}}, "structure": {"cell": {"a": 5.626, "b": 8.094, "c": 5.595}, "sites": [["Nb", "4c", 0.224, 0.25, 0], ["O", "4c", 0.001, 0.25, 0.2351], ["F", "4c", 0.497, 0.25, 0.7219], ["F", "8d", 0.264, 0.0215, 0.965]], "relaxed_in": "r²SCAN+rVV10", "starting_structure": "a calculated one from the Alexandria database"}, "ground_state": {"method": "r²SCAN+rVV10", "program": "our DFT code", "energy_above_hull_meV_per_atom": 9, "magnetic_order": "none"}, "notes_on_the_results": {"notes": ["The remaining notes are on the crystal's structure and ground state.", "The crystal lies 9 meV per atom above another structure of this formula, one from our own calculations in space group Cmcm."]}, "run_times": {"this_property": ["Our DFT code, r²SCAN+rVV10 single point with Bader charges (10 atoms, 300 k-points): 29 s on 4 vCPUs (AMD EPYC)."]}}